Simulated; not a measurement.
{"formula": "Hf7ZrO16", "space_group": "P1", "property": "Raman spectrum", "method": {"name": "harmonic modes at Γ, from force constants, Born charges and Raman tensors by perturbation theory in r²SCAN, with Placzek's formula for a powder's areas at 532 nm and 300 K, off resonance", "program": "The DFT code, with our own scripts for the modes, their symmetries and their areas", "known_error": "In our tests on 40 insulators, half of 110 measured Raman lines were met within 1.4%, and nine in ten within 7%; the line of largest area was the one that is measured strongest in 8 of 10 crystals (whose spectra we took from memory), and no efficiency was set against a measured one."}, "notes": ["Strongest means of largest area. Widths aren't calculated, and a narrow line may stand taller.", "Only a few kinds of bond are examined in naming a mode's motion, so it may also stretch others.", "The values leave out spin–orbit coupling.", "The remaining notes are on the crystal's structure and ground state.", "The gap in r²SCAN is typically 20 to 30% too narrow, by our tests."], "caution": "Some of these results are doubtful; see the notes after them.", "structure": {"cell": {"a": 7.137, "b": 7.146, "c": 7.276, "alpha": 119.25, "beta": 119.16, "gamma": 90.33}, "sites": [["Hf", "1a", 0, 0, 0], ["Hf", "1a", 0.0167, 0.0165, 0.4999], ["Hf", "1a", 0.0326, 0.5323, 0.5653], ["Hf", "1a", 0.0493, 0.5493, 0.065], ["Hf", "1a", 0.4997, 0.4991, 0.0001], ["Hf", "1a", 0.5324, 0.0313, 0.5646], ["Hf", "1a", 0.5497, 0.0486, 0.0646], ["Zr", "1a", 0.5174, 0.5161, 0.5013], ["O", "1a", 0.0004, 0.8604, 0.6645], ["O", "1a", 0.1216, 0.3709, 0.7642], ["O", "1a", 0.1782, 0.928, 0.3012], ["O", "1a", 0.1861, 0.5481, 0.398], ["O", "1a", 0.3207, 0.1787, 0.1639], ["O", "1a", 0.3693, 0.7268, 0.8975], ["O", "1a", 0.389, 0.1384, 0.8005], ["O", "1a", 0.4096, 0.6602, 0.2634], ["O", "1a", 0.5011, 0.359, 0.6654], ["O", "1a", 0.6224, 0.8726, 0.7653], ["O", "1a", 0.6784, 0.4272, 0.2992], ["O", "1a", 0.6877, 0.0481, 0.3991], ["O", "1a", 0.8202, 0.6811, 0.1643], ["O", "1a", 0.8688, 0.2279, 0.8988], ["O", "1a", 0.8918, 0.6402, 0.802], ["O", "1a", 0.9104, 0.1598, 0.2646]], "relaxed_in": "r²SCAN", "starting_structure": "an ordered model of a disordered alloy, made by putting other elements into a structure from the Materials Project or the Crystallography Open Database and relaxing it with the learned potential PET-OMat"}, "values": {"lines_allowed_by_symmetry": 69, "strongest_line_cm-1": 376, "strongest_line_percent_of_area": 10, "strongest_line_efficiency_1e-9_per_cm_per_sr": 53, "total_efficiency_1e-9_per_cm_per_sr": 550, "lines": [{"frequency_cm-1": 105, "symmetry": "A", "area_percent_of_strongest": "<1", "kinetic_energy_and_motion": "Hf 97%"}, {"frequency_cm-1": 105, "symmetry": "A", "area_percent_of_strongest": "<1", "kinetic_energy_and_motion": "Hf 97%"}, {"frequency_cm-1": 106, "symmetry": "A", "area_percent_of_strongest": "<1", "kinetic_energy_and_motion": "Hf 96%"}, {"frequency_cm-1": 111, "symmetry": "A", "area_percent_of_strongest": "<1", "kinetic_energy_and_motion": "Hf 88%"}, {"frequency_cm-1": 115, "symmetry": "A", "area_percent_of_strongest": "<1", "kinetic_energy_and_motion": "Hf 97%"}, {"frequency_cm-1": 115, "symmetry": "A", "area_percent_of_strongest": "<1", "kinetic_energy_and_motion": "Hf 97%"}, {"frequency_cm-1": 118, "symmetry": "A", "area_percent_of_strongest": 24, "kinetic_energy_and_motion": "Hf 86%"}, {"frequency_cm-1": 120, "symmetry": "A", "area_percent_of_strongest": "<1", "kinetic_energy_and_motion": "Hf 87%"}, {"frequency_cm-1": 125, "symmetry": "A", "area_percent_of_strongest": 32, "kinetic_energy_and_motion": "Hf 82%"}, {"frequency_cm-1": 129, "symmetry": "A", "area_percent_of_strongest": 34, "kinetic_energy_and_motion": "Hf 77%"}, {"frequency_cm-1": 136, "symmetry": "A", "area_percent_of_strongest": 11, "kinetic_energy_and_motion": "Hf 76%, Zr 20%"}, {"frequency_cm-1": 142, "symmetry": "A", "area_percent_of_strongest": 3, "kinetic_energy_and_motion": "Hf 90%"}, {"frequency_cm-1": 151, "symmetry": "A", "area_percent_of_strongest": 13, "kinetic_energy_and_motion": "Hf 77%"}, {"frequency_cm-1": 158, "symmetry": "A", "area_percent_of_strongest": 42, "kinetic_energy_and_motion": "Hf 69%, Zr 18%"}, {"frequency_cm-1": 163, "symmetry": "A", "area_percent_of_strongest": 77, "kinetic_energy_and_motion": "Hf 46%, O 45%"}, {"frequency_cm-1": 220, "symmetry": "A", "area_percent_of_strongest": "<1", "kinetic_energy_and_motion": "Hf 83%, O 17%"}, {"frequency_cm-1": 224, "symmetry": "A", "area_percent_of_strongest": 3, "kinetic_energy_and_motion": "Hf 63%, O 35%"}, {"frequency_cm-1": 227, "symmetry": "A", "area_percent_of_strongest": 4, "kinetic_energy_and_motion": "Hf 73%, O 23%"}, {"frequency_cm-1": 229, "symmetry": "A", "area_percent_of_strongest": 2, "kinetic_energy_and_motion": "Hf 62%, O 30%"}, {"frequency_cm-1": 232, "symmetry": "A", "area_percent_of_strongest": 4, "kinetic_energy_and_motion": "O 58%, Hf 35%"}, {"frequency_cm-1": 250, "symmetry": "A", "area_percent_of_strongest": 6, "kinetic_energy_and_motion": "O 40%, Hf 37%, Zr 23%"}, {"frequency_cm-1": 260, "symmetry": "A", "area_percent_of_strongest": 10, "kinetic_energy_and_motion": "Hf 45%, O 34%, Zr 21%"}, {"frequency_cm-1": 271, "symmetry": "A", "area_percent_of_strongest": 21, "kinetic_energy_and_motion": "O 45%, Hf 36%, Zr 19%"}, {"frequency_cm-1": 277, "symmetry": "A", "area_percent_of_strongest": 12, "kinetic_energy_and_motion": "O 68%, Hf 16%, Zr 16%"}, {"frequency_cm-1": 292, "symmetry": "A", "area_percent_of_strongest": 1, "kinetic_energy_and_motion": "O 87%"}, {"frequency_cm-1": 296, "symmetry": "A", "area_percent_of_strongest": 4, "kinetic_energy_and_motion": "O 75%, Hf 15%"}, {"frequency_cm-1": 297, "symmetry": "A", "area_percent_of_strongest": 5, "kinetic_energy_and_motion": "O 78%, Hf 15%"}, {"frequency_cm-1": 300, "symmetry": "A", "area_percent_of_strongest": 7, "kinetic_energy_and_motion": "O 73%"}, {"frequency_cm-1": 309, "symmetry": "A", "area_percent_of_strongest": 6, "kinetic_energy_and_motion": "O 93%"}, {"frequency_cm-1": 314, "symmetry": "A", "area_percent_of_strongest": 79, "kinetic_energy_and_motion": "O 83%; stretches Hf–O"}, {"frequency_cm-1": 324, "symmetry": "A", "area_percent_of_strongest": 33, "kinetic_energy_and_motion": "O 91%"}, {"frequency_cm-1": 326, "symmetry": "A", "area_percent_of_strongest": 31, "kinetic_energy_and_motion": "O 88%; stretches Hf–O"}, {"frequency_cm-1": 335, "symmetry": "A", "area_percent_of_strongest": 70, "kinetic_energy_and_motion": "O 81%; stretches Hf–O"}, {"frequency_cm-1": 376, "symmetry": "A", "area_percent_of_strongest": 100, "kinetic_energy_and_motion": "O 100%; stretches Hf–O"}, {"frequency_cm-1": 380, "symmetry": "A", "area_percent_of_strongest": 8, "kinetic_energy_and_motion": "O 92%; stretches Hf–O"}, {"frequency_cm-1": 383, "symmetry": "A", "area_percent_of_strongest": 2, "kinetic_energy_and_motion": "O 96%; stretches Hf–O"}, {"frequency_cm-1": 385, "symmetry": "A", "area_percent_of_strongest": 2, "kinetic_energy_and_motion": "O 96%; stretches Hf–O"}, {"frequency_cm-1": 386, "symmetry": "A", "area_percent_of_strongest": 2, "kinetic_energy_and_motion": "O 97%; stretches Hf–O"}, {"frequency_cm-1": 387, "symmetry": "A", "area_percent_of_strongest": 2, "kinetic_energy_and_motion": "O 96%; stretches Hf–O"}, {"frequency_cm-1": 393, "symmetry": "A", "area_percent_of_strongest": 6, "kinetic_energy_and_motion": "O 91%; stretches Hf–O"}, {"frequency_cm-1": 408, "symmetry": "A", "area_percent_of_strongest": 20, "kinetic_energy_and_motion": "O 99%"}, {"frequency_cm-1": 459, "symmetry": "A", "area_percent_of_strongest": 38, "kinetic_energy_and_motion": "O 97%; stretches Hf–O"}, {"frequency_cm-1": 468, "symmetry": "A", "area_percent_of_strongest": "<1", "kinetic_energy_and_motion": "O 98%; stretches Hf–O"}, {"frequency_cm-1": 470, "symmetry": "A", "area_percent_of_strongest": "<1", "kinetic_energy_and_motion": "O 97%; stretches Hf–O"}, {"frequency_cm-1": 473, "symmetry": "A", "area_percent_of_strongest": "<1", "kinetic_energy_and_motion": "O 98%; stretches Hf–O"}, {"frequency_cm-1": 473, "symmetry": "A", "area_percent_of_strongest": "<1", "kinetic_energy_and_motion": "O 97%; stretches Hf–O"}, {"frequency_cm-1": 484, "symmetry": "A", "area_percent_of_strongest": 16, "kinetic_energy_and_motion": "O 100%; stretches Hf–O"}, {"frequency_cm-1": 486, "symmetry": "A", "area_percent_of_strongest": 17, "kinetic_energy_and_motion": "O 100%; stretches Hf–O"}, {"frequency_cm-1": 498, "symmetry": "A", "area_percent_of_strongest": "<1", "kinetic_energy_and_motion": "O 97%; stretches Hf–O"}, {"frequency_cm-1": 500, "symmetry": "A", "area_percent_of_strongest": "<1", "kinetic_energy_and_motion": "O 97%; stretches Hf–O"}, {"frequency_cm-1": 503, "symmetry": "A", "area_percent_of_strongest": "<1", "kinetic_energy_and_motion": "O 97%; stretches Hf–O"}, {"frequency_cm-1": 505, "symmetry": "A", "area_percent_of_strongest": "<1", "kinetic_energy_and_motion": "O 96%; stretches Hf–O"}, {"frequency_cm-1": 528, "symmetry": "A", "area_percent_of_strongest": 16, "kinetic_energy_and_motion": "O 99%"}, {"frequency_cm-1": 541, "symmetry": "A", "area_percent_of_strongest": "<1", "kinetic_energy_and_motion": "O 98%; stretches Hf–O"}, {"frequency_cm-1": 543, "symmetry": "A", "area_percent_of_strongest": "<1", "kinetic_energy_and_motion": "O 98%; stretches Hf–O"}, {"frequency_cm-1": 545, "symmetry": "A", "area_percent_of_strongest": "<1", "kinetic_energy_and_motion": "O 98%; stretches Hf–O"}, {"frequency_cm-1": 546, "symmetry": "A", "area_percent_of_strongest": 3, "kinetic_energy_and_motion": "O 98%; stretches Hf–O"}, {"frequency_cm-1": 552, "symmetry": "A", "area_percent_of_strongest": 72, "kinetic_energy_and_motion": "O 99%; stretches Hf–O"}, {"frequency_cm-1": 583, "symmetry": "A", "area_percent_of_strongest": 6, "kinetic_energy_and_motion": "O 99%; stretches Hf–O"}, {"frequency_cm-1": 595, "symmetry": "A", "area_percent_of_strongest": 48, "kinetic_energy_and_motion": "O 99%; stretches Hf–O"}, {"frequency_cm-1": 635, "symmetry": "A", "area_percent_of_strongest": 37, "kinetic_energy_and_motion": "O 99%; stretches Hf–O"}, {"frequency_cm-1": 657, "symmetry": "A", "area_percent_of_strongest": 75, "kinetic_energy_and_motion": "O 99%; stretches Hf–O"}, {"frequency_cm-1": 681, "symmetry": "A", "area_percent_of_strongest": 4, "kinetic_energy_and_motion": "O 100%; stretches Hf–O"}, {"frequency_cm-1": 695, "symmetry": "A", "area_percent_of_strongest": 5, "kinetic_energy_and_motion": "O 100%; stretches Hf–O"}, {"frequency_cm-1": 698, "symmetry": "A", "area_percent_of_strongest": 3, "kinetic_energy_and_motion": "O 100%; stretches Hf–O"}, {"frequency_cm-1": 699, "symmetry": "A", "area_percent_of_strongest": "<1", "kinetic_energy_and_motion": "O 99%; stretches Hf–O"}, {"frequency_cm-1": 699, "symmetry": "A", "area_percent_of_strongest": "<1", "kinetic_energy_and_motion": "O 99%; stretches Hf–O"}, {"frequency_cm-1": 701, "symmetry": "A", "area_percent_of_strongest": "<1", "kinetic_energy_and_motion": "O 99%; stretches Hf–O"}, {"frequency_cm-1": 739, "symmetry": "A", "area_percent_of_strongest": 2, "kinetic_energy_and_motion": "O 100%; stretches Hf–O"}], "optical_modes_by_where_symmetry_allows_them": {"Raman and infrared": "69A"}, "mean_electronic_permittivity": 4.74}, "ground_state": {"method": "r²SCAN", "program": "dft", "energy_above_hull_meV_per_atom": 20, "magnetic_order": "none"}, "notes_on_the_results": {"notes": ["The line at 314 cm⁻¹ is 79% as strong as the strongest, so the calculation's error could make them change places.", "In the vibration at 376 cm⁻¹, with the largest move of an atom taken as 0.1 Å, the first-order changes of length include −0.08 to +0.08 Å for Hf–O (2.03 to 2.25 Å long, and changing most at 2.14) and −0.07 to +0.08 Å for Zr–O (2.04 to 2.26 Å long, and changing most at 2.16).", "Polar modes are given at their transverse frequencies, with only the Raman area that is scattered within about 15 cm⁻¹ of those. Their longitudinal and oblique waves scatter at other frequencies, up to 789 cm⁻¹, and are left out of the lines, the total and the shares.", "A separate calculation of its harmonic spectrum, by frozen waves, found no imaginary mode at its own wavevectors."]}, "run_times": {"this_property": ["r²SCAN DFPT Γ-point phonons, permittivity and Born charges with their ground state (24 atoms, 48 k-points, further k-points of its own for the field's response): 2.4 min on 16 vCPUs (AMD EPYC).", "r²SCAN DFPT Raman tensors and χ⁽²⁾ with their ground state (24 atoms, 3×3×3 k-mesh, further k-points of its own for the field's response): 2.3 min on 16 vCPUs (AMD EPYC).", "Together these used 75 vCPU-minutes."]}}